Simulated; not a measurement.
{"formula": "Na2Cu5Si4O14", "space_group": "P-1", "property": "magnetic ground state among collinear orders", "method": {"name": "r²SCAN+U (U = 3 eV on Cu)", "program": "dft", "known_error": "It can choose the wrong order, or give one to a crystal that really has none, and on three antiferromagnets of divalent Cu in our tests, r²SCAN with a U made the strongest coupling 1.3 to 1.9 times the measured one. Its competing phases and elements may have used one too. Put on one zero, their energies agreed within 0.13 meV per atom in nine of ten, but about one magnetic run in fifty ended in another state."}, "notes": ["The moments are spins alone, and a site's is that within a sphere whose radius is about 0.4 of its atom's shortest bond.", "A label such as Cu1 counts that element's sites, in the structure's order.", "In our tests on ten oxides and oxychlorides of divalent Cu, the gap in r²SCAN with a U missed measured ones by 0.4 eV on average, and was from 1.0 too narrow to 0.4 too wide."], "caution": "Some of these results are doubtful; see the notes after them.", "values": {"magnetic_order": "antiferromagnetic", "kind_of_order_is_decided_in_this_method": true, "net_moment_μB_per_formula_unit": 0.0, "site_moments_μB": {"Cu1": [0.72, -0.72], "Cu2": [0.72, -0.72], "Cu3": [0.72, -0.72], "O2": [0.05, -0.05], "O3": [0.1, -0.1], "O4": [0.06, -0.06], "O6": [0.1, -0.1]}, "list_of_orders": [{"order": "the ground state's order (spins opposed in none of the Cu2–Cu2 pairs at 2.92 Å, all of the Cu1–Cu3 pairs at 2.99 Å, all of the Cu2–Cu3 pairs at 3.28 Å, none at 3.43 Å and all of the Cu3–Cu3 pairs at 3.73 Å)", "energy_meV_per_magnetic_atom": -7.0}, {"order": "spins opposed in none of the Cu2–Cu2 pairs at 2.92 Å, all of the Cu1–Cu3 pairs at 2.99 Å, none of the Cu2–Cu3 pairs at 3.28 Å, none at 3.43 Å and all of the Cu3–Cu3 pairs at 3.73 Å", "energy_meV_per_magnetic_atom": -6.7}, {"order": "spins opposed in none of the Cu2–Cu2 pairs at 2.92 Å, all of the Cu1–Cu3 pairs at 2.99 Å, all of the Cu2–Cu3 pairs at 3.28 Å, none at 3.43 Å and none of the Cu3–Cu3 pairs at 3.73 Å", "energy_meV_per_magnetic_atom": -6.4}, {"order": "spins opposed in all of the Cu2–Cu2 pairs at 2.92 Å, all of the Cu1–Cu3 pairs at 2.99 Å, all of the Cu2–Cu3 pairs at 3.28 Å, all at 3.43 Å and none of the Cu3–Cu3 pairs at 3.73 Å", "energy_meV_per_magnetic_atom": -6.3}, {"order": "parallel spins", "energy_meV_per_magnetic_atom": 0}]}, "structure": {"cell": {"a": 5.72, "b": 7.701, "c": 7.974, "alpha": 64.23, "beta": 88.22, "gamma": 70.32}, "sites": [["Na", "2i", 0.2669, 0.8681, 0.4457], ["Cu", "1a", 0, 0, 0], ["Cu", "2i", 0.0826, 0.6033, 0.8198], ["Cu", "2i", 0.3197, 0.5702, 0.2765], ["Si", "2i", 0.1952, 0.2147, 0.5937], ["Si", "2i", 0.4879, 0.7623, 0.8648], ["O", "2i", 0.0114, 0.796, 0.2568], ["O", "2i", 0.0816, 0.1975, 0.4212], ["O", "2i", 0.2171, 0.3538, 0.0505], ["O", "2i", 0.3089, 0.395, 0.534], ["O", "2i", 0.3072, 0.7803, 0.0227], ["O", "2i", 0.4088, 0.6397, 0.765], ["O", "2i", 0.44, 0.9978, 0.7067]], "relaxed_in": "r²SCAN+U (U = 3 eV on Cu)", "starting_structure": "a calculated one from the Materials Project"}, "ground_state": {"method": "r²SCAN+U", "program": "dft", "energy_above_hull_meV_per_atom": 13}, "notes_on_the_results": {"notes": ["By their coarse meshes of k-points, the list's energies can be several meV off.", "Spins are parallel out to 2.92 Å, and opposed in all of the Cu1–Cu3 pairs at 3.00 Å and in all of the Cu2–Cu3 pairs at 3.28 Å. The spins form alternating (100) layers, 1.7 to 1.9 Å apart.", "This is the lowest state found from 39 collinear starts. The list's distances and energies, per Cu, are from rougher runs with fewer k-points, on the structure relaxed from parallel spins. With the two compared states relaxed and with the full k-points, this state lies 7.5 meV per Cu below parallel spins. The list leaves out further states, from −6.2 up.", "The electrons with a U may settle in several states, and this is the lowest that a search found in this cell."]}}